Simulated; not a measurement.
{"formula": "CoIr2", "space_group": "Pnma", "property": "relaxed structure and formation energy", "method": {"name": "r²SCAN", "program": "our DFT code", "known_error": "On magnetic metals in our tests, it missed measured formation enthalpies by 0.08 eV per atom and volumes by 2% on average. Its competing phases and elements may have used any of our builds. Put on one zero, their energies agreed within 0.13 meV per atom in nine of ten, but about one magnetic run in fifty ended in another state."}, "notes": ["A learned potential took the relaxation's first steps, and DFT finished it. No distortion of lower symmetry was looked for, except any that an order of spins or orbitals brings, so the crystal may be unstable against one.", "The values with spin–orbit coupling rest on a further run, with no atom moved and the spins started along c. All the others leave it out. In our tests on six compounds, our DFT code and VASP differed by 0.01 eV per atom on average in the coupling's effect on the formation energy.", "The hull is built from a list of measured and predicted phases of these elements, in the same method. Most of those were relaxed by a learned potential and then loosely by DFT, which in a few left the potential's cell as it was.", "In our tests the cohesive energies of 22 transition metals missed by 0.4 eV per atom on average, and a compound carries its elements' errors in proportion.", "The states at the Fermi level are averaged over about 0.1 eV.", "A label such as Ir1 counts that element's sites, in the structure's order.", "The formation energy is relative to ferromagnetic fcc Co (lower in r²SCAN than its usual form) and fcc Ir.", "r²SCAN puts the magnetic metals Cr, Fe and Co too low in energy beside many of their compounds, so one that has been made can seem unstable, most of all where that element is among its competing phases. In our tests, the formation energies of CoSb, Co₂P, Zr₂Co, HfCo₂, FeGe, FeSi and Cr₃Si lay about 0.1 to 0.2 eV per atom above measured ones, but those of Pt's alloys with Cr or Fe (CrPt₃, FePt, FePt₃ and Fe₃Pt) lay about as far below.", "r²SCAN can give a metal moments that are too large, or that the real one lacks, and can choose the wrong order."], "caution": "Some of these results are doubtful; see the notes after them.", "values": {"formation_energy_eV_per_atom": 0.053, "energy_above_hull_meV_per_atom": 53, "cohesive_energy_eV_per_atom": 6.27, "band_gap_eV": 0.0, "states_at_fermi_level_per_eV_per_atom": 1.01, "unenhanced_sommerfeld_coefficient_mJ_per_K2_per_mol_of_atoms": 2.37, "density_g_per_cm3": 18.53, "volume_Å3_per_atom": 13.24, "magnetic_order": "antiferromagnetic", "kind_of_order_is_decided_in_this_method": true, "net_moment_μB_per_formula_unit": 0.0, "formation_energy_with_spin_orbit_eV_per_atom": 0.042, "band_gap_with_spin_orbit_eV": 0.0, "states_at_fermi_level_with_spin_orbit_per_eV_per_atom": 1.02, "dimensions_of_bonding": 3, "is_polar": false, "nearest_neighbours_Å": {"Co–Ir": 2.61, "Ir–Ir": 2.63}, "neighbours": {"Co": "10 Ir at 2.61 to 2.70 Å and 2 Co at 2.68 Å [cuboctahedron]", "Ir1": "7 Ir at 2.63 to 2.68 Å and 5 Co (2 at 2.63 and 3 at 2.66 Å) [cuboctahedron]", "Ir2": "5 Co at 2.61 to 2.70 Å and 7 Ir at 2.63 to 2.69 Å [cuboctahedron]"}, "lowest_mixture_of_other_formulas": [{"formula": "Ir", "share_of_atoms": 0.667}, {"formula": "Co", "share_of_atoms": 0.333}], "energy_above_that_mixture_meV_per_atom": 53}, "structure": {"cell": {"a": 5.308, "b": 3.771, "c": 7.939}, "sites": [["Co", "4c", 0.1257, 0.25, 0.0856], ["Ir", "4c", 0.1197, 0.25, 0.7507], ["Ir", "4c", 0.1341, 0.25, 0.4193]], "relaxed_in": "r²SCAN", "before_relaxation": {"source": "a calculated one from the Alexandria database", "space_group": "Pnma", "cell": {"a": 5.331, "b": 3.775, "c": 7.975}, "sites": [["Co", "4c", 0.1251, 0.25, 0.0842], ["Ir", "4c", 0.1182, 0.25, 0.7527], ["Ir", "4c", 0.1352, 0.25, 0.4191]]}}, "notes_on_the_results": {"notes": ["Another structure of this formula, one from Alexandria in space group Immm, lies 6 meV per atom below the crystal. That structure has a formation energy of 0.047 eV per atom and 13.2 Å³ per atom, and is listed with 3 atoms in its primitive cell. On its own mesh of k-points, that structure's gap is zero in r²SCAN.", "In its magnetic order, a distortion shifts atoms by up to 0.03 Å, which is averaged out in the structure that is given."]}, "run_times": {"relaxation_and_ground_state": ["The learned potential PET-OMat, first guess at the structure, which DFT may not use (12 atoms): 9 s on 4 vCPUs (Intel Xeon).", "Our DFT code, r²SCAN single point, 2 runs (12 atoms): 24 s (288 k-points, light settings) and 26 s (60 k-points, spin-polarised) on 4 vCPUs (Intel Xeon).", "Our DFT code, r²SCAN single point, 17 runs (spin-polarised): from 14 s to 95 s (both of those: 12 atoms, 288 k-points, light settings) on 16 vCPUs, summing to 8.9 min.", "Our DFT code, r²SCAN relaxation, 4 runs (spin-polarised): from 33 s (12 atoms, 240 k-points, 6 steps) to 73 s (24 atoms, 128 k-points, 7 steps) on 16 vCPUs (Intel Xeon), summing to 3.5 min.", "Our DFT code, r²SCAN single point with band energies (24 atoms, 320 k-points, bands at 234 k-points, spin-polarised): 2.9 min on 16 vCPUs (Intel Xeon).", "Our DFT code, r²SCAN single point with density of states (24 atoms, 72 k-points, 576-point k-mesh for the density of states, spin-polarised): 65 s on 16 vCPUs (Intel Xeon).", "Our DFT code, r²SCAN+SOC single point with density of states (24 atoms, 72 k-points, 576-point k-mesh for the density of states): 3.0 min on 16 vCPUs (AMD EPYC).", "Together these used 5.2 vCPU-hours."]}}